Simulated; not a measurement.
{"formula": "Rb2V3O8", "space_group": "P4bm", "property": "electric field gradients and quadrupole couplings", "method": {"name": "r²SCAN+U (U = 1 eV on V)", "program": "dft", "known_error": "In our tests on 74 crystals, none a known magnet or with a U, 83 quadrupole couplings lay typically 10% from the measured ones, but small ones can be far off, and in four salts with nearly degenerate d orbitals Fe's Mössbauer splittings were mostly 1.6 to 3 times too large."}, "notes": ["The gradients are for atoms at rest. Vzz is the tensor's principal value of largest size. A coupling is the size of eQVzz/h, for the isotope's tabulated quadrupole moment Q (Stone, IAEA, INDC(NDS)-0833, 2021). A site's number counts its element's sites in the structure's order.", "The gradients are those of the magnetic state, whose order, uneven filling of the orbitals or slight distortion can give a site a gradient or an asymmetry that the structure's symmetry forbids. Where it makes a site's atoms differ, the largest is given. An NQR line leaves out the hyperfine field of that order, which would split it.", "The remaining notes are on the crystal's structure and ground state.", "r²SCAN+U can choose the wrong magnetic order, or give one to a crystal that really has none.", "A U can give moments to a compound with one d electron that really has none, as it does the metal SrVO₃, and VO₂, whose ions really pair."], "caution": "Some of these results are doubtful; see the notes after them.", "structure": {"cell": {"a": 8.898, "c": 5.614}, "sites": [["Rb", "4c", 0.1698, 0.6698, 0], ["V", "2a", 0, 0, 0.4695], ["V", "4c", 0.3664, 0.8664, 0.4749], ["O", "2a", 0, 0, 0.7546], ["O", "2b", 0.5, 0, 0.3594], ["O", "4c", 0.3703, 0.8703, 0.7655], ["O", "8d", 0.085, 0.1929, 0.3672]], "relaxed_in": "r²SCAN+U (U = 1 eV on V)", "starting_structure": "a calculated one from the Materials Project"}, "values": {"sites": {"Rb": {"Vzz_1e21_V_per_m2": -3.47, "asymmetry": 0.01, "isotope": "87Rb", "quadrupole_coupling_size_MHz": 11.2, "highest_NQR_line_MHz": 5.59}, "V1": {"Vzz_1e21_V_per_m2": 8.18, "asymmetry": 0.0, "Vzz_axis": "along c (towards a neighbouring O)", "isotope": "51V", "quadrupole_coupling_size_MHz": 10.3, "highest_NQR_line_MHz": 2.2}, "V2": {"Vzz_1e21_V_per_m2": 2.87, "asymmetry": 0.17, "Vzz_axis": "towards a neighbouring O", "isotope": "51V", "quadrupole_coupling_size_MHz": 3.61, "highest_NQR_line_MHz": 0.771}, "O1": {"Vzz_1e21_V_per_m2": -0.71, "asymmetry": 0.0, "isotope": "17O", "quadrupole_coupling_size_MHz": 0.44, "highest_NQR_line_MHz": 0.132}, "O2": {"Vzz_1e21_V_per_m2": 3.66, "asymmetry": 0.09, "isotope": "17O", "quadrupole_coupling_size_MHz": 2.27, "highest_NQR_line_MHz": 0.679}, "O3": {"Vzz_1e21_V_per_m2": 1.34, "asymmetry": 0.8, "isotope": "17O", "quadrupole_coupling_size_MHz": 0.828, "highest_NQR_line_MHz": 0.226}, "O4": {"Vzz_1e21_V_per_m2": 3.05, "asymmetry": 0.64, "isotope": "17O", "quadrupole_coupling_size_MHz": 1.89, "highest_NQR_line_MHz": 0.531}}}, "ground_state": {"method": "r²SCAN+U", "program": "dft", "energy_above_hull_meV_per_atom": 0, "magnetic_order": "ferromagnetic", "kind_of_order_is_decided_in_this_method": false}, "notes_on_the_results": {"notes": ["By Löwdin's projections, V1's d orbitals hold 3.25 electrons, and dxy + dx²−y² − (dxz + dyz)/2 − dz² is +0.28, with z along the axis of Vzz; V2's d orbitals hold 3.28 electrons, and dxy + dx²−y² − (dxz + dyz)/2 − dz² is +0.12, with z along the axis of Vzz. These counts move charge from anions to cations, so they compare only between sites with like neighbours, and to about 0.03 electron. A positive imbalance makes Vzz more positive, but uneven p orbitals, which aren't counted, often outweigh it.", "Where the asymmetry is near 1, Vzz's sign and axis say little.", "The remaining notes are on the crystal's structure and ground state.", "The magnetic order is undecided, since the lowest states are too close to rank with confidence.", "The electrons with a U may settle in several states, and this is the lowest that a search found in this cell."]}, "run_times": {"this_property": ["r²SCAN+U single point with electric field gradients (26 atoms, 128 k-points, spin-polarised): 53 s on 16 vCPUs (AMD EPYC).", "r²SCAN+U single point (26 atoms, 128 k-points, spin-polarised): 75 s on 16 vCPUs (AMD EPYC).", "Together these used 34 vCPU-minutes."]}}